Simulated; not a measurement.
{"formula": "NaBa3O2", "space_group": "Cmcm", "property": "Bader charges", "method": {"name": "r²SCAN+rVV10, with Bader's analysis of the density", "program": "our DFT code", "known_error": "In our tests on over 100 crystals, our DFT code's and VASP's mean charges of an element differed by 0.01 e in the median, and by about 0.3 e at most, in perchlorates, where our DFT code's match a calculation with all the electrons."}, "notes": ["Sites are numbered by element in the order of the structure's list, and are given only where an element's atoms differ by 0.05 e or more.", "A Bader charge is not an oxidation state: in a salt it's usually smaller, and in an alloy it also counts how the atoms share the space.", "Our own script averages the atoms' charges, and gives any maximum of the density on a bond between two like atoms of a non-metal or metalloid to those atoms.", "Electrons between the atoms, as in an electride, count as an atom's unless the density has a maximum there.", "The remaining notes are on the crystal's structure and ground state.", "Without a U, r²SCAN+rVV10 can turn an insulating oxide or halide with moments into a metal."], "caution": "The crystal's structure or ground state is in some doubt; see the notes after the results.", "values": {"mean_charges_e": {"Na": -0.81, "Ba": 1.23, "O": -1.44}, "charges_of_unlike_sites_e": {"Ba1": 1.41, "Ba2": 1.14}, "mean_basin_volumes_Å3": {"Na": 83.9, "Ba": 43.1, "O": 20.3}}, "structure": {"cell": {"a": 10.812, "b": 14.463, "c": 6.499}, "sites": [["Na", "4c", 0, 0.1768, 0.25], ["Ba", "4c", 0, 0.5825, 0.25], ["Ba", "8g", 0.2343, 0.9103, 0.25], ["O", "8e", 0.3473, 0, 0]], "relaxed_in": "r²SCAN+rVV10", "starting_structure": "a calculated one from the Alexandria database"}, "ground_state": {"method": "r²SCAN+rVV10", "program": "our DFT code", "energy_above_hull_meV_per_atom": 56, "magnetic_order": "ferromagnetic", "kind_of_order_is_decided_in_this_method": false}, "notes_on_the_results": {"notes": ["The remaining notes are on the crystal's structure and ground state.", "The crystal's relaxation began in space group P2_1/m with 12 atoms in the primitive cell, and ended within 0.03 Å of the higher symmetry of space group Cmcm.", "The magnetic order is undecided, since a rougher run with opposed spins, which are slight within the atomic spheres, ended near or below parallel spins and wasn't followed up. DFT often gives a metal weak moments that the real one lacks, so this one's may not be real."]}, "run_times": {"this_property": ["Our DFT code, r²SCAN+rVV10 single point with Bader charges (12 atoms, 200 k-points, spin-polarised): 50 s on 16 vCPUs (AMD EPYC)."]}}